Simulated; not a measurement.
{"formula": "MgMn2S4", "space_group": "P2/m", "property": "magnetic ground state among collinear orders", "method": {"name": "r²SCAN", "program": "dft", "known_error": "On insulators without a U in our tests, it told rightly whether a magnet has a net moment or is an antiferromagnet in 124 of 135, missed measured ordered moments by 0.4 μB on average, and gave an order to 9 of 22 that really have none. Its competing phases and elements may have used any of our builds. Put on one zero, their energies agreed within 0.13 meV per atom in nine of ten, but about one magnetic run in fifty ended in another state."}, "notes": ["The moments are spins alone, and a site's is that within a sphere whose radius is about 0.4 of its atom's shortest bond.", "A label such as Mn1 counts that element's sites, in the structure's order."], "caution": "Some of these results are doubtful; see the notes after them.", "structure": {"cell": {"a": 6.032, "b": 3.404, "c": 6.355, "beta": 91.74}, "sites": [["Mg", "1a", 0, 0, 0], ["Mn", "1d", 0.5, 0, 0], ["Mn", "1f", 0, 0.5, 0.5], ["S", "2m", 0.205, 0, 0.6659], ["S", "2n", 0.2886, 0.5, 0.1598]], "relaxed_in": "r²SCAN", "starting_structure": "a calculated one from the Materials Project"}, "values": {"magnetic_order": "antiferromagnetic", "kind_of_order_is_decided_in_this_method": true, "net_moment_μB_per_formula_unit": 0.0, "site_moments_μB": {"Mn1": [3.64, -3.64], "Mn2": [3.59, -3.59]}, "list_of_orders": [{"order": "the ground state's order (spins opposed in all of the Mn1–Mn1 pairs at 3.43 Å, half of the Mn1–Mn2 pairs at 4.66 Å, half at 4.77 Å, all of the Mn1–Mn1 pairs at 6.04 Å, all at 6.37 Å and all of the Mn2–Mn2 pairs at 6.37 Å)", "energy_meV_per_magnetic_atom": -11.2}, {"order": "spins opposed in all of the Mn1–Mn1 pairs at 3.43 Å, half of the Mn1–Mn2 pairs at 4.66 Å, half at 4.77 Å, none of the Mn1–Mn1 pairs at 6.04 Å, none at 6.37 Å and none of the Mn2–Mn2 pairs at 6.37 Å", "energy_meV_per_magnetic_atom": -8.4}, {"order": "spins opposed in all of the Mn1–Mn1 pairs at 3.43 Å, half of the Mn1–Mn2 pairs at 4.66 Å, half at 4.77 Å, all of the Mn1–Mn1 pairs at 6.04 Å, half at 6.37 Å and half of the Mn2–Mn2 pairs at 6.37 Å", "energy_meV_per_magnetic_atom": -3.9}, {"order": "parallel spins", "energy_meV_per_magnetic_atom": 0}]}, "ground_state": {"method": "r²SCAN", "program": "dft", "energy_above_hull_meV_per_atom": 77}, "notes_on_the_results": {"notes": ["By their coarse meshes of k-points, the list's energies can be several meV off.", "Another structure of this formula, one from the Materials Project in space group Imma, lies 35 meV per atom below the crystal.", "Spins are opposed in all of the Mn1–Mn1 pairs at 3.40 Å and in all of the Mn2–Mn2 pairs at 3.40 Å. The spins form (1 1 −1) layers 1.4 Å apart, two up and two down.", "This is the lowest state found from 15 collinear starts. The list's distances and energies, per Mn, are from rougher runs with fewer k-points, on the structure relaxed from parallel spins. With the two compared states relaxed and with the full k-points, this state lies 15.4 meV per Mn below parallel spins. The list leaves out further states, from −3.5 up.", "In its magnetic order, a distortion shifts atoms by up to 0.01 Å, which is averaged out in the structure that is given.", "Without a U, the gap in r²SCAN of a compound with moments on an open d shell can be several times too narrow."]}}